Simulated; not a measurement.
{"formula": "CaAg2GeSe4", "space_group": "I222", "property": "electronic permittivity and Born charges", "method": {"name": "HSE06 perturbation theory, with the ions held, on the structure from r²SCAN+rVV10", "program": "dft", "known_error": "In our tests of HSE06 on 19 crystals without moments, the electronic permittivity was typically 2% from the measured one, and at worst 35% too low."}, "notes": ["The structure's stability wasn't tested in HSE06.", "The remaining notes are on the crystal's structure and ground state.", "r²SCAN+rVV10 puts Cu's and Ag's filled d levels too high, so such a compound's gap is typically 0.6 to 1.1 eV too narrow, and can close."], "caution": "Some of these results are doubtful; see the notes after them.", "values": {"electronic_permittivity": null, "refractive_index": null, "principal_refractive_indices": null, "birefringence": null, "reflectance_below_the_gap": null, "electronic_polarisability_Å3_per_formula_unit": null, "electronic_permittivity_tensor": null, "born_charges_e": null}, "structure": {"cell": {"a": 7.121, "b": 7.367, "c": 7.431}, "sites": [["Ag", "4g", 0, 0.2997, 0], ["Ca", "2b", 0.5, 0, 0], ["Ge", "2c", 0, 0, 0.5], ["Se", "8k", 0.191, 0.1847, 0.3157]], "relaxed_in": "r²SCAN+rVV10", "starting_structure": "a calculated one, made by putting other elements into a structure from the Materials Project or the Crystallography Open Database and relaxing it with the learned potential PET-OMat"}, "ground_state": {"method": "r²SCAN+rVV10", "program": "dft", "energy_above_hull_meV_per_atom": 45, "magnetic_order": "none"}, "notes_on_the_results": {"notes": ["The numbers that follow are only as calculated, and are too unsure to count as results. The response to a field didn't converge with the k-points of our usual mesh, and no finer one was run.", "Electronic permittivity ε∞, with the ions held: 7.43 along a, 5.93 along b and 7.15 along c, with a mean of 6.83. Well below the gap and above the vibrations, the mean gives a refractive index of 2.614, and the birefringence is 0.291.", "Born charges in e, as means over directions: Ag +1.19 (principal values +0.55, +1.35 and +1.67), Ca +2.72 (principal values +2.36, +2.63 and +3.17), Ge +2.62 (principal values +2.32, +2.75 and +2.78), Se −1.93 (principal values −2.41, −1.84 and −1.54).", "Where the gap without exact exchange is narrow or closed, as it is here, HSE06's electronic permittivity can be far off."]}, "run_times": {"this_property": ["HSE06 single point (8 atoms, 45 k-points): 10 s on 16 vCPUs (AMD EPYC).", "HSE06 DFPT permittivity and Born charges with their ground state (8 atoms, 45 k-points): 15 min on 16 vCPUs (Intel Xeon).", "Together these used 4.0 vCPU-hours."]}}